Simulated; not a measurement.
{"formula": "BaMg2Ge2", "space_group": "P4/nmm", "property": "Bader charges", "method": {"name": "r²SCAN, with Bader's analysis of the density", "program": "our DFT code", "known_error": "In our tests on over 100 crystals, our DFT code's and VASP's mean charges of an element differed by 0.01 e in the median, and by about 0.3 e at most, in perchlorates, where our DFT code's match a calculation with all the electrons."}, "notes": ["Sites are numbered by element in the order of the structure's list, and are given only where an element's atoms differ by 0.05 e or more.", "A Bader charge is not an oxidation state: in a salt it's usually smaller, and in an alloy it also counts how the atoms share the space.", "Our own script averages the atoms' charges, and gives any maximum of the density on a bond between two like atoms of a non-metal or metalloid to those atoms.", "Electrons between the atoms, as in an electride, count as an atom's unless the density has a maximum there."], "values": {"mean_charges_e": {"Ba": 1.2, "Mg": 1.49, "Ge": -2.09}, "charges_of_unlike_sites_e": {"Ge1": -1.54, "Ge2": -2.65}, "mean_basin_volumes_Å3": {"Ba": 28.2, "Mg": 7.5, "Ge": 40.3}}, "structure": {"origin_choice": 2, "cell": {"a": 4.666, "c": 11.38}, "sites": [["Ba", "2c", 0.25, 0.25, 0.254], ["Mg", "2a", 0.75, 0.25, 0], ["Mg", "2c", 0.25, 0.25, 0.6295], ["Ge", "2b", 0.75, 0.25, 0.5], ["Ge", "2c", 0.25, 0.25, 0.8659]], "relaxed_in": "r²SCAN", "starting_structure": "a guess, made by putting other elements into another crystal's structure, and relaxing or resizing it with learned potentials"}, "ground_state": {"method": "r²SCAN", "program": "our DFT code", "energy_above_hull_meV_per_atom": 34, "magnetic_order": "none"}, "notes_on_the_results": {"notes": ["The remaining notes are on the crystal's structure and ground state.", "The crystal lies 34 meV per atom above another structure of this formula, a measured one (COD 7222655) in space group I4/mmm."]}, "run_times": {"this_property": ["Our DFT code, r²SCAN single point with Bader charges (10 atoms, 384 k-points): 35 s on 4 vCPUs (Intel Xeon)."]}}